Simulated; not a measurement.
{"formula": "C9H5Cl3N2O", "space_group": "P2_1/c", "property": "electric field gradients and quadrupole couplings", "method": {"name": "r²SCAN+rVV10", "program": "dft", "known_error": "In our tests on 74 crystals, 83 quadrupole couplings of various elements lay typically 10% from the measured ones, and within 25% four times in five, though small ones can be far off."}, "notes": ["The gradients are for atoms at rest. Vzz is the tensor's principal value of largest size. A coupling is the size of eQVzz/h, for the isotope's tabulated quadrupole moment Q (Stone, IAEA, INDC(NDS)-0833, 2021). A site's number counts its element's sites in the structure's order.", "Our tests had no ²H, and no ¹⁴N in a molecule. Where water or a CH₃, NH₃ or NH₄ group turns, a measured coupling is an average, and can be far smaller.", "The remaining notes are on the crystal's structure and ground state.", "In a crystal of molecules, the gap in r²SCAN+rVV10 was typically 35 to 45% narrower than by G₀W₀ in our tests."], "caution": "Some of these results are doubtful; see the notes after them.", "structure": {"cell": {"a": 7.565, "b": 14.705, "c": 9.738, "beta": 114.05}, "sites": [["C", "4e", 0.0237, 0.1243, 0.1581], ["C", "4e", 0.0426, 0.6403, 0.5049], ["C", "4e", 0.1374, 0.0763, 0.3796], ["C", "4e", 0.233, 0.0133, 0.5038], ["C", "4e", 0.2629, 0.0279, 0.6542], ["C", "4e", 0.3042, 0.5679, 0.97], ["C", "4e", 0.3614, 0.5353, 0.2653], ["C", "4e", 0.4036, 0.6311, 0.0791], ["C", "4e", 0.433, 0.6135, 0.2269], ["H", "4e", 0.0043, 0.7085, 0.5268], ["H", "4e", 0.0152, 0.0885, 0.945], ["H", "4e", 0.2825, 0.5798, 0.8546], ["H", "4e", 0.3825, 0.5227, 0.3803], ["H", "4e", 0.4585, 0.6929, 0.0504], ["O", "4e", 0.0059, 0.192, 0.2434], ["N", "4e", 0.0826, 0.1597, 0.3918], ["N", "4e", 0.1017, 0.0518, 0.2338], ["Cl", "4e", 0.1817, 0.1242, 0.7116], ["Cl", "4e", 0.3024, 0.6317, 0.595], ["Cl", "4e", 0.4331, 0.1889, 0.1331]], "relaxed_in": "r²SCAN+rVV10", "starting_structure": "a measured one from the Crystallography Open Database"}, "values": {"sites": {"C1": {"Vzz_1e21_V_per_m2": -3.28, "asymmetry": 0.06}, "C2": {"Vzz_1e21_V_per_m2": 4.47, "asymmetry": 0.57}, "C3": {"Vzz_1e21_V_per_m2": -1.95, "asymmetry": 0.94}, "C4": {"Vzz_1e21_V_per_m2": -1.39, "asymmetry": 0.9}, "C5": {"Vzz_1e21_V_per_m2": -3.18, "asymmetry": 0.59}, "C6": {"Vzz_1e21_V_per_m2": 3.34, "asymmetry": 0.27}, "C7": {"Vzz_1e21_V_per_m2": 2.01, "asymmetry": 0.25}, "C8": {"Vzz_1e21_V_per_m2": 2.51, "asymmetry": 0.29}, "C9": {"Vzz_1e21_V_per_m2": -3.63, "asymmetry": 0.47}, "H1": {"Vzz_1e21_V_per_m2": 2.56, "asymmetry": 0.04, "isotope": "2H", "quadrupole_coupling_size_MHz": 0.177, "highest_NQR_line_MHz": 0.134}, "H2": {"Vzz_1e21_V_per_m2": 2.69, "asymmetry": 0.04, "isotope": "2H", "quadrupole_coupling_size_MHz": 0.186, "highest_NQR_line_MHz": 0.141}, "H3": {"Vzz_1e21_V_per_m2": 2.8, "asymmetry": 0.05, "isotope": "2H", "quadrupole_coupling_size_MHz": 0.194, "highest_NQR_line_MHz": 0.148}, "H4": {"Vzz_1e21_V_per_m2": 2.89, "asymmetry": 0.07, "isotope": "2H", "quadrupole_coupling_size_MHz": 0.2, "highest_NQR_line_MHz": 0.153}, "H5": {"Vzz_1e21_V_per_m2": 2.87, "asymmetry": 0.07, "isotope": "2H", "quadrupole_coupling_size_MHz": 0.198, "highest_NQR_line_MHz": 0.152}, "O": {"Vzz_1e21_V_per_m2": 16.5, "asymmetry": 0.21, "isotope": "17O", "quadrupole_coupling_size_MHz": 10.2, "highest_NQR_line_MHz": 3.04}, "N1": {"Vzz_1e21_V_per_m2": 12.1, "asymmetry": 0.67, "isotope": "14N", "quadrupole_coupling_size_MHz": 5.98, "highest_NQR_line_MHz": 5.49}, "N2": {"Vzz_1e21_V_per_m2": -7.97, "asymmetry": 0.08, "isotope": "14N", "quadrupole_coupling_size_MHz": 3.94, "highest_NQR_line_MHz": 3.03}, "Cl1": {"Vzz_1e21_V_per_m2": 36.1, "asymmetry": 0.2, "Vzz_axis": "towards a neighbouring C", "isotope": "35Cl", "quadrupole_coupling_size_MHz": 71.4, "highest_NQR_line_MHz": 35.9}, "Cl2": {"Vzz_1e21_V_per_m2": 37.7, "asymmetry": 0.05, "Vzz_axis": "towards a neighbouring C", "isotope": "35Cl", "quadrupole_coupling_size_MHz": 74.4, "highest_NQR_line_MHz": 37.2}, "Cl3": {"Vzz_1e21_V_per_m2": 35.3, "asymmetry": 0.18, "Vzz_axis": "towards a neighbouring C", "isotope": "35Cl", "quadrupole_coupling_size_MHz": 69.7, "highest_NQR_line_MHz": 35.0}}}, "ground_state": {"method": "r²SCAN+rVV10", "program": "dft", "energy_above_hull_meV_per_atom": 330, "magnetic_order": "none"}, "notes_on_the_results": {"notes": ["By Löwdin's projections, Cl1's p orbital along the axis of Vzz holds 1.26 electrons, and the two across it 1.92 each on average; Cl2's p orbital along the axis of Vzz holds 1.26 electrons, and the two across it 1.96 each on average; Cl3's p orbital along the axis of Vzz holds 1.27 electrons, and the two across it 1.93 each on average. These counts move charge from anions to cations, so they compare only between sites with like neighbours, and to about 0.03 electron. In our tests such counts followed large changes of a gradient, but not always those of about 10%.", "Where the asymmetry is near 1, Vzz's sign and axis say little.", "The remaining notes are on the crystal's structure and ground state.", "Its volume ends 7% smaller than in the measured structure from which it began. The calculation leaves out thermal and zero-point expansion."]}, "run_times": {"this_property": ["r²SCAN+rVV10 single point with electric field gradients (80 atoms, 40 k-points): 40 s on 16 vCPUs (Intel Xeon).", "r²SCAN+rVV10 single point (80 atoms, 40 k-points): 61 s on 16 vCPUs (Intel Xeon).", "Together these used 27 vCPU-minutes."]}}